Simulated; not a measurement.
{"formula": "LaCuO2", "space_group": "R-3m", "property": "relaxed structure and ground state", "method": {"name": "revPBE+D3", "program": "dft", "in_general": "The crystal is relaxed with density functional theory in a plane-wave PAW code, using revPBE+D3, with spin. That is revPBE, a GGA functional, with the D3(BJ) correction for dispersion forces. DFT starts from a learned potential's guess (PET-MAD or PET-OMat) where that lies near the starting structure, and from the starting structure too where the guess goes far. A few collinear magnetic orders are tried wherever a moment survives, and the relaxation keeps the starting symmetry unless such an order lowers it. All this is at 0 K, for perfectly ordered crystals, without zero-point energy, spin–orbit coupling or a Hubbard U."}, "structure": {"cell": {"a": 3.825, "c": 17.054}, "sites": [["La", "3a", 0, 0, 0], ["Cu", "3b", 0, 0, 0.5], ["O", "6c", 0, 0, 0.3937]], "relaxed_in": "revPBE+D3", "starting_structure": "a measured one from the Crystallography Open Database", "before_relaxation": {"space_group": "R-3m", "cell": {"a": 3.83, "c": 17.1}, "sites": [["La", "3a", 0, 0, 0], ["Cu", "3b", 0, 0, 0.5], ["O", "6c", 0, 0, 0.392]]}}, "values": {"volume_Å3_per_atom": 18.01, "density_g_per_cm3": 5.4, "formation_energy_eV_per_atom": -2.16, "band_gap_eV": 2.58, "least_direct_gap_eV": 2.58, "magnetic_order": "none"}, "measured": ["Measured at an unlisted temperature: a = 3.830 Å and c = 17.100 Å (Haas and Kordes, Zeitschrift für Kristallographie 129, 259, 1969; COD 9008169). The relaxed volume is 0.5% smaller. In the measured cell, the relaxed fractional coordinates put every atom within 0.03 Å of its measured place."], "notes_on_the_results": {"notes": ["Relaxed LaCuO₂: space group R-3m, 4 atoms in the primitive cell, 18.01 Å³ per atom, 5.40 g/cm³", "Neighbours: La has 6 O at 2.44 Å. Cu has 2 O at 1.81 Å (180° apart). O has 1 Cu at 1.81 Å and 3 La at 2.44 Å. The shortest La–Cu distance is 3.60 Å, La–La 3.83 Å and Cu–Cu 3.83 Å.", "Formation energy: −2.160 eV per atom, from double hcp La (space group P6_3/mmc), fcc Cu (space group Fm-3m) and O₂ molecules.", "Magnetism: no moments survive from a start with parallel spins.", "Band gap (revPBE+D3): 2.58 eV, direct, at the zone-boundary point k = (0.5, 0, 0.5). Here k is in the reciprocal axes of the conventional cell."]}, "run_times": {"this_calculation": ["revPBE+D3 single point, 2 runs (4 atoms): 4 s (196 k-points, spin-polarised) and 4 s (675 k-points) on 4 vCPUs (AMD EPYC).", "revPBE+D3 relaxation (4 atoms, 196 k-points, 5 steps): 5 s on 4 vCPUs (AMD EPYC).", "revPBE+D3 single point with band energies, 2 runs (4 atoms, 196 k-points): 3 s (bands at 8 k-points) and 4 s (bands at 99 k-points) on 4 vCPUs (AMD EPYC).", "s-dftd3, D3 dispersion energies at several volumes (4 atoms): 1 s on 4 vCPUs (AMD EPYC).", "Together these used 84 vCPU-seconds."]}}